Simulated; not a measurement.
{"formula": "Sc6SbSe2S3", "space_group": "C2/m", "property": "Mössbauer parameters", "of": {"nucleus": "121Sb"}, "method": {"name": "r²SCAN", "program": "dft", "known_error": "In our tests its isomer shifts missed 16 measured ones by 0.5 mm/s on average, and its quadrupole couplings missed 83 measured ones of various elements, three of them Sb's, by 10% in the median."}, "notes": ["The parameters are for atoms at rest. Velocities are for the γ ray of 37.13 keV. The coupling is eQVzz, for the ground level's tabulated quadrupole moment Q of −543 mb (Stone, IAEA, INDC(NDS)-0833, 2021).", "The isomer shift is against InSb, from the density at the nucleus by a straight line that is fitted to the measured shifts of 16 sites. In our tests that line put InSb itself at +0.47 mm/s, and not at zero. How well it ranks similar crystals hasn't been tested.", "Spin–orbit coupling is left out, which can move the gradients at and beside Sb. In our tests it moved some heavy elements' by next to nothing, and Bi's in Bi₂Se₃ by over half."], "values": {"sites": {"Sb": {"isomer_shift_mm_per_s": 1.5, "quadrupole_coupling_mm_per_s": -1.5, "Vzz_1e21_V_per_m2": 3.43, "asymmetry": 0.2, "Vzz_axis": "along b"}}}, "structure": {"cell": {"a": 16.747, "b": 3.796, "c": 7.705, "beta": 104.24}, "sites": [["Sc", "4i", 0.161, 0, 0.5963], ["Sc", "4i", 0.1752, 0, 0.0664], ["Sc", "4i", 0.4939, 0, 0.2715], ["Sb", "2a", 0, 0, 0], ["Se", "4i", 0.3317, 0, 0.6656], ["S", "2c", 0, 0, 0.5], ["S", "4i", 0.3335, 0, 0.1706]], "relaxed_in": "r²SCAN", "starting_structure": "a calculated one from the Alexandria database"}, "ground_state": {"method": "r²SCAN", "program": "dft", "energy_above_hull_meV_per_atom": 62, "magnetic_order": "none"}, "notes_on_the_results": {"notes": ["By Löwdin's projections, Sb's valence shell holds 1.56 s and 4.10 p electrons, of which the p orbital along the axis of Vzz holds 1.33 electrons, and the two across it 1.38 each on average. These counts move charge from anions to cations, so they compare only between sites with like neighbours, and to about 0.03 electron. In our tests an imbalance of under 0.2 electron followed the gradient poorly. In a few test crystals an s electron was worth about −19 mm/s of shift, and a p electron +1."]}, "run_times": {"this_property": ["r²SCAN single point with electric field gradients, 2 runs (12 atoms): 22 s (450 k-points) and 36 s (972 k-points) on 16 vCPUs (AMD EPYC).", "r²SCAN single point (12 atoms, 450 k-points): 23 s on 16 vCPUs (AMD EPYC).", "Together these used 22 vCPU-minutes."]}}